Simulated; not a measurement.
{"material": "amorphous B₅₃Al₃₅Zn₁₂ oxide", "family": "silicate glasses and oxynitrides", "design": {"base": "B", "second": "Al", "second_percent": 35, "third": "Zn", "third_percent": 12, "fourth": null, "fourth_percent": 0, "nitrogen": 0}, "nominal_atomic_percent": {"Al": 14.34, "B": 21.72, "O": 59.02, "Zn": 4.92}, "method": "One cell of this glass, which learned potentials quenched from the melt and DFT then relaxed. One cell's values scatter about the glass's. Springs kept the hot anions from pairing. So fast a quench leaves more disorder than a real glass has, and the composition may really crystallise or unmix. VASP then calculated the cells in r²SCAN+rVV10 at one k-point, without spin. A cell counts as relaxed if no force is over 0.15 eV/Å. A learned potential proposes how the ions follow a strain or a field, and directions in which it slides are pinned. That can leave one cell's modulus a fifth too high. The moduli are Voigt's averages, an upper bound. Neighbours are counted within 1.32 times the cation's usual distance to its three nearest anions, and their means are over the cations. The mean bond length averages each kind of bond's median. The formation energy is from the elements' crystals and molecules, whose runs had their own cutoff and k-meshes, with no correction. The electrons' responses are plain r²SCAN's. The spectrum is of independent electrons on a finer mesh, with the empty bands raised by HSE06's shift. Tauc's line is fitted where α is 30,000 to 200,000 per cm, and no gap is given where it ends well below the cells' lowest transitions. The index is at 633 nm, from ε∞ in a finite field, with that spectrum's dispersion.", "check_against_measurements": {"summary": "Against measurements on dense films and bulk glasses of oxides and oxynitrides, this method's mean error, and its root-mean-square error in a change, were: density 1% low and 5% (45 cases); Young's modulus 18% low and 21% (29 cases); index 1% high and 3% (34 cases); dielectric constant κ 3% low and 37% (76 cases); Tauc gap 13% low and 23% (31 cases, and 1 with no value). Over amorphous materials of all sorts, they were 1% high and 2% for 50 bond lengths, and 1% high and 13% for 53 coordination numbers. No formation energy or thermal conductivity was compared.", "properties": {"density": {"bar": "met", "least_change_taken_as_resolved": "12%"}, "Young's modulus": {"bar": "missed, with an error in a change of 21% (23% among films), against a bar of 11% and 64% for predicting no change", "least_change_taken_as_resolved": "26%"}, "refractive index": {"bar": "missed, with an error in a change of 4.1% among films, against a bar of 3.5% and 19% for predicting no change", "least_change_taken_as_resolved": "7%"}, "dielectric constant κ": {"bar": "missed, with an error in a change of 37% (45% among films), against a bar of 15% and 90% for predicting no change", "least_change_taken_as_resolved": "57%"}, "Tauc gap": {"bar": "missed, with an error in a change of 23%, against a bar of 9% and 39% for predicting no change", "least_change_taken_as_resolved": "26%"}, "mean bond length": {"bar": "missed, with an error in a change of 2.7% among films, against a bar of 2% and 22% for predicting no change", "least_change_taken_as_resolved": "4%"}, "mean coordination number": {"bar": "missed, with an error in a change of 13% (15% among films), against a bar of 10% and 69% for predicting no change", "least_change_taken_as_resolved": "17%"}}}, "atoms_in_the_cell": {"Al": 14, "B": 22, "O": 59, "Zn": 5}, "density_g_per_cm3": 2.772, "youngs_modulus_gpa": 86.563, "mean_coordination": 3.805, "mean_bond_length_angstrom": 1.66, "formation_energy_ev_per_atom": -2.682, "static_dielectric_constant": 6.201, "refractive_index": 1.595, "tauc_gap_ev": 5.963, "bulk_modulus_gpa": 61.537, "shear_modulus_gpa": 34.2, "electronic_dielectric_constant": 2.511, "hse06_gap_between_levels_at_gamma_ev": 5.352, "failures": [], "structure_from_the_learned_potential": {"cubic_cell_side_angstrom": 10.422, "positions_angstrom": {"Al": [[1.647, 3.591, 1.776], [7.162, 5.46, 3.663], [7.435, 8.581, 2.363], [2.507, 4.523, 9.193], [0.759, 6.348, 4.915], [5.62, 3.678, 8.996], [10.409, 8.235, 6.542], [5.962, 0.881, 2.56], [4.247, 8.807, 2.579], [10.099, 3.161, 5.646], [0.038, 2.834, 8.507], [4.64, 8.955, 7.593], [2.298, 6.275, 1.564], [3.008, 2.081, 10.046]], "B": [[7.779, 8.428, 7.974], [5.286, 6.601, 2.02], [8.767, 7.998, 4.174], [5.908, 1.481, 6.997], [8.177, 7.656, 10.24], [7.173, 2.366, 4.684], [1.355, 1.458, 3.966], [3.719, 9.76, 10.168], [9.694, 4.324, 3.16], [1.067, 8.8, 0.889], [3.255, 4.452, 6.136], [2.375, 4.959, 3.809], [0.548, 9.558, 8.986], [2.853, 8.44, 5.154], [3.239, 1.598, 2.329], [4.452, 6.14, 8.314], [10.242, 0.536, 7.161], [8.138, 0.554, 1.046], [5.604, 4.489, 5.169], [0.394, 5.411, 7.566], [7.989, 2.717, 10.104], [10.414, 10.416, 2.267]], "O": [[6.283, 1.585, 5.627], [7.128, 1.779, 3.413], [3.779, 8.8, 9.165], [8.484, 4.759, 2.682], [7.918, 6.393, 9.86], [1.515, 7.544, 0.67], [2.907, 4.317, 7.374], [6.417, 8.366, 7.622], [6.695, 3.819, 4.629], [3.702, 0.601, 9.712], [0.734, 9.288, 2.121], [9.437, 0.416, 1.423], [4.027, 3.451, 9.698], [8.43, 9.292, 3.783], [7.669, 1.486, 0.199], [7.808, 7.144, 3.706], [0.953, 9.674, 10.273], [6.963, 3.652, 10.176], [2.327, 2.022, 1.313], [5.553, 5.296, 8.208], [10.377, 0.255, 8.499], [1.047, 5.604, 8.723], [3.547, 6.035, 9.323], [7.103, 10.235, 1.62], [1.604, 6.007, 3.248], [4.458, 3.967, 5.605], [2.651, 1.18, 3.509], [0.815, 8.501, 8.189], [6.127, 2.468, 7.865], [1.609, 2.84, 9.247], [3.953, 6.618, 1.879], [10.223, 10.084, 6.137], [0.249, 0.776, 3.393], [5.784, 7.898, 2.127], [8.576, 2.35, 5.12], [3.654, 9.45, 1.078], [4.309, 7.086, 7.337], [0.051, 3.576, 2.371], [4.528, 1.688, 2.025], [10.377, 4.135, 7.225], [8.653, 8.182, 6.994], [5.924, 5.845, 5.035], [1.717, 7.832, 5.62], [8.139, 8.687, 9.288], [0.151, 6.357, 6.634], [2.389, 5.111, 5.189], [1.097, 2.345, 4.911], [9.937, 7.665, 4.71], [1.997, 4.829, 0.625], [8.466, 7.971, 1.121], [6.111, 5.537, 2.197], [2.825, 3.977, 3.067], [3.648, 9.194, 6.031], [10.122, 1.875, 7.032], [5.259, 9.992, 3.477], [9.19, 3.022, 9.623], [10.065, 4.676, 4.498], [5.243, 0.289, 7.219], [3.183, 8.322, 3.85]], "Zn": [[4.863, 0.084, 5.229], [6.198, 6.661, 6.747], [7.678, 5.18, 0.821], [9.044, 0.515, 4.633], [2.161, 7.396, 9.079]]}}, "structure_relaxed_by_dft": {"cubic_cell_side_angstrom": 10.416, "positions_angstrom": {"Al": [[1.646, 3.585, 1.768], [7.152, 5.45, 3.648], [7.418, 8.579, 2.357], [2.502, 4.529, 9.194], [0.75, 6.345, 4.905], [5.622, 3.681, 8.996], [10.409, 8.237, 6.526], [5.965, 0.869, 2.554], [4.24, 8.79, 2.571], [10.096, 3.165, 5.651], [0.036, 2.838, 8.505], [4.642, 8.953, 7.598], [2.283, 6.277, 1.562], [3.007, 2.083, 10.036]], "B": [[7.787, 8.431, 7.981], [5.273, 6.59, 2.008], [8.745, 7.99, 4.17], [5.911, 1.477, 7.007], [8.199, 7.658, 10.246], [7.172, 2.361, 4.68], [1.359, 1.46, 3.979], [3.715, 9.756, 10.17], [9.69, 4.318, 3.156], [1.076, 8.805, 0.889], [3.243, 4.449, 6.139], [2.371, 4.953, 3.808], [0.547, 9.561, 8.98], [2.854, 8.438, 5.159], [3.244, 1.594, 2.335], [4.45, 6.136, 8.307], [10.226, 0.54, 7.152], [8.133, 0.545, 1.029], [5.597, 4.473, 5.167], [0.387, 5.417, 7.565], [7.982, 2.71, 10.085], [10.413, 0.008, 2.27]], "O": [[6.272, 1.581, 5.624], [7.143, 1.75, 3.414], [3.779, 8.79, 9.17], [8.481, 4.755, 2.673], [7.948, 6.392, 9.855], [1.509, 7.543, 0.664], [2.898, 4.322, 7.38], [6.42, 8.362, 7.642], [6.68, 3.802, 4.606], [3.699, 0.604, 9.706], [0.737, 9.292, 2.12], [9.423, 0.417, 1.438], [4.025, 3.453, 9.689], [8.398, 9.288, 3.787], [7.676, 1.462, 0.156], [7.782, 7.135, 3.701], [0.961, 9.683, 10.266], [6.954, 3.647, 10.189], [2.333, 2.023, 1.312], [5.555, 5.292, 8.196], [10.349, 0.256, 8.495], [1.038, 5.609, 8.727], [3.547, 6.032, 9.32], [7.092, 10.222, 1.603], [1.595, 6.002, 3.242], [4.445, 3.963, 5.603], [2.65, 1.173, 3.512], [0.821, 8.507, 8.174], [6.14, 2.469, 7.872], [1.607, 2.842, 9.245], [3.936, 6.618, 1.88], [10.213, 10.084, 6.123], [0.248, 0.782, 3.403], [5.776, 7.89, 2.101], [8.569, 2.359, 5.134], [3.632, 9.452, 1.089], [4.306, 7.089, 7.332], [0.056, 3.565, 2.373], [4.538, 1.695, 2.044], [10.372, 4.137, 7.221], [8.658, 8.179, 6.996], [5.93, 5.829, 5.046], [1.701, 7.847, 5.609], [8.157, 8.693, 9.295], [0.148, 6.359, 6.628], [2.384, 5.114, 5.189], [1.101, 2.358, 4.916], [9.918, 7.656, 4.701], [1.995, 4.827, 0.625], [8.481, 7.972, 1.137], [6.095, 5.523, 2.191], [2.816, 3.965, 3.068], [3.647, 9.197, 6.038], [10.124, 1.882, 7.029], [5.269, 9.966, 3.466], [9.18, 3.045, 9.61], [10.053, 4.676, 4.499], [5.255, 0.281, 7.236], [3.205, 8.301, 3.859]], "Zn": [[4.889, 0.063, 5.225], [6.208, 6.677, 6.734], [7.696, 5.174, 0.819], [9.023, 0.515, 4.623], [2.162, 7.395, 9.059]]}}, "run_times": ["melt and quench on the learned potential PET-MAD-S 1.6 (with VASP's single points, to correct its pressure), 6 runs (100 atoms): 5,020 to 5,457 s each on 4 vCPUs (Intel Xeon).", "r²SCAN+rVV10 relaxation in VASP, 6 runs (100 atoms): 529 to 2,251 s each on 16 vCPUs (AMD EPYC).", "r²SCAN response to a field in VASP, 4 runs (100 atoms): 1,202 to 1,874 s each on 16 vCPUs (AMD EPYC).", "r²SCAN+rVV10 force constants in VASP, 4 runs (100 atoms): 728 to 1,539 s each on 16 vCPUs (AMD EPYC, Intel Xeon).", "r²SCAN+rVV10 elastic constants in VASP, 6 runs (100 atoms): 1,162 to 1,714 s each on 16 vCPUs (AMD EPYC, Intel Xeon).", "HSE06 levels in VASP, 4 runs (100 atoms): 119 to 166 s each on 16 vCPUs (AMD EPYC).", "r²SCAN optical spectrum in VASP, 4 runs (100 atoms): 391 to 638 s each on 16 vCPUs (AMD EPYC, Intel Xeon)."]}